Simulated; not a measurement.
{"formula": "La2Ir4Ge3Sb", "space_group": "P-4m2", "property": "Bader charges", "method": {"name": "r²SCAN, with Bader's analysis of the density", "program": "our DFT code", "known_error": "In our tests on over 100 crystals, our DFT code's and VASP's mean charges of an element differed by 0.01 e in the median, and by about 0.3 e at most, in perchlorates, where our DFT code's match a calculation with all the electrons."}, "notes": ["Sites are numbered by element in the order of the structure's list, and are given only where an element's atoms differ by 0.05 e or more.", "A Bader charge is not an oxidation state: in a salt it's usually smaller, and in an alloy it also counts how the atoms share the space.", "Our own script averages the atoms' charges, and gives any maximum of the density on a bond between two like atoms of a non-metal or metalloid to those atoms.", "Electrons between the atoms, as in an electride, count as an atom's unless the density has a maximum there.", "The values leave out spin–orbit coupling."], "structure": {"cell": {"a": 4.346, "c": 10.292}, "sites": [["La", "2g", 0, 0.5, 0.2482], ["Ir", "1a", 0, 0, 0], ["Ir", "1b", 0.5, 0.5, 0], ["Ir", "2g", 0, 0.5, 0.6341], ["Ge", "1c", 0.5, 0.5, 0.5], ["Ge", "2g", 0, 0.5, 0.8736], ["Sb", "1d", 0, 0, 0.5]], "relaxed_in": "r²SCAN", "starting_structure": "a calculated one from the Alexandria database"}, "values": {"mean_charges_e": {"La": 1.64, "Ir": -1.12, "Ge": 0.25, "Sb": 0.44}, "charges_of_unlike_sites_e": {"Ir1": -0.88, "Ir2": -0.87, "Ir3": -1.36}, "mean_basin_volumes_Å3": {"La": 20.5, "Ir": 22.5, "Ge": 15.1, "Sb": 18.4}}, "ground_state": {"method": "r²SCAN", "program": "our DFT code", "energy_above_hull_meV_per_atom": 20, "magnetic_order": "none"}, "run_times": {"this_property": ["Our DFT code, r²SCAN single point with Bader charges (10 atoms, 432 k-points): 60 s on 4 vCPUs (AMD EPYC)."]}}